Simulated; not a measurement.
{"formula": "ZrTiN2", "space_group": "P4/mmm", "property": "surface energy and work function", "of": {"face": "(1 1 0)", "termination": "ZrTiN2, with ZrTiN2 at 2.22 Å beneath it as cut"}, "method": {"name": "r²SCAN on a slab", "program": "dft", "known_error": "In our r²SCAN tests, work functions were 0.2 eV too low on average and up to 0.7 (37 faces of 16 crystals), and five elements' mean surface energies within 21% of measurement; compounds' are untested."}, "notes": ["The surface stress is rough: in our test on one face of a metal, it went from 0.8 to 1.9 N/m with the mesh and the thickness.", "The slab is bare and stoichiometric. A learned potential (PET-OMat) chose its cut and starting positions, from which r²SCAN relaxed it. A reconstruction may have been missed, and no other thickness was tried."], "caution": "Some of these results are doubtful; see the notes after them.", "values": {"surface_energy_J_per_m2": 1.45, "work_function_eV": 2.25, "tensile_surface_stress_averaged_over_directions_N_per_m": 3.3, "outer_atoms_move_out_from_slab_middle_A": {"Zr": -0.06, "Ti": -0.24, "N": {"least": -0.04, "greatest": 0.06}}}, "structure": {"cell": {"a": 3.141, "c": 4.427}, "sites": [["Zr", "1a", 0, 0, 0], ["Ti", "1d", 0.5, 0.5, 0.5], ["N", "1b", 0, 0, 0.5], ["N", "1c", 0.5, 0.5, 0]], "relaxed_in": "r²SCAN", "starting_structure": "an ordered model of a disordered alloy, made by putting other elements into a structure from the Materials Project or the Crystallography Open Database and relaxing it with the learned potential PET-OMat", "slab": {"atoms": 28, "thickness_A": 15.5, "surface_cell": {"a": 4.43, "b": 4.44, "gamma": 90.0}}}, "ground_state": {"method": "r²SCAN", "program": "dft", "energy_above_hull_meV_per_atom": 87, "magnetic_order": "none"}, "notes_on_the_results": {"notes": ["The final run, on a finer mesh than the relaxation's, leaves forces of up to 0.09 eV/Å, so the moves are rough.", "The cut breaks 20.3 Zr–Ti (3.14 Å), 10.2 Ti–N (2.22 Å), 10.2 Ti–Ti (3.14 Å), 10.2 Zr–N (2.22 Å) and 10.2 Zr–Zr (3.14 Å) bonds per nm², for the two new faces together.", "The remaining notes are on the crystal's structure and ground state.", "Another structure of this formula, one from the Materials Project in space group R-3m, lies 27 meV per atom below the crystal."]}, "run_times": {"this_property": ["The learned potential PET-OMat, first guess at the structure, which DFT may not use (4 atoms): 7 s on 4 vCPUs (Intel Xeon).", "The learned potential PET-OMat, screening and relaxations of candidate slabs, 3 runs (at most 112 atoms): from 32 s (1 face) to 96 s (12 faces) on 16 vCPUs (AMD EPYC), summing to 2.8 min.", "r²SCAN relaxation in a fixed cell, 2 runs (cell with vacuum, 5 steps): 26 s (16 atoms, 144 k-points) and 68 s (28 atoms, 81 k-points) on 4 vCPUs (Intel Xeon 6975P-C).", "r²SCAN relaxation in a fixed cell (40 atoms, 54 k-points, cell with vacuum, 6 steps): 31 s on 16 vCPUs (AMD EPYC).", "r²SCAN single point, 4 runs: from 11 s (4 atoms, 4,860 k-points) to 2.5 min (28 atoms, 169 k-points, cell with vacuum) on 4 vCPUs (Intel Xeon), summing to 3.9 min.", "r²SCAN single point, 2 runs: 10 s (8 atoms, 2,457 k-points) and 29 s (40 atoms, 117 k-points, cell with vacuum) on 16 vCPUs (AMD EPYC).", "Together these used 86 vCPU-minutes.", "These runs were for 3 cuts of its faces together."]}}